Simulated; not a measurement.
{"case": "Pd in place of Ni at the interface of NiSi₀.₅Ge₀.₅(010) on Si₀.₅Ge₀.₅(001)", "method": "The results below are calculated by density functional theory, and not measured. Each follows the name of its functional. The learned potential PET-MAD relaxed 226 starting structures. From its lowest, r²SCAN in our DFT code (PAW, 500 eV, Gaussian smearing of 0.1 eV) relaxed 17 to 0.02 eV/Å on a shifted 3×3 k-mesh, and gave the listed sites' values on 5×5. The slab has a dipole correction. Its two ends are held, at the distance that PET-MAD's relaxation or else the clean cell gave, unless r²SCAN's stress across it was over 0.3 GPa and so reset that. HSE06, also in our DFT code, ran on the whole cell at r²SCAN's structures. Its value is its difference from r²SCAN on 3×3, added to r²SCAN's. Taking that on 2×2 instead moves the energies and shifts that are given by up to 0.02 eV. For 2 of HSE06's sites our DFT code warned that a state with a gap or unpaired electrons might lie lower, which wasn't pursued. Band edges are the bulk crystal's in the same functional, placed in the cell by the potential at its atoms. For the lower density, only each region's lowest site, and any undistorted rival of a distorted one, were relaxed again by r²SCAN in a wider cell, with spin where they had it and values on 3×3. The meshes leave a change of under about 0.03 eV between the densities unresolved. A site has spin only where a moment is given. Nothing has spin–orbit coupling.", "check_against_measurements": "This method failed its check against measurements: r²SCAN missed 14 segregation and partition energies at silicides and germanides by 0.46 eV (root mean square), against 0.28 eV for guessing zero, though nearly all of those rest on one study each and about half weren't at equilibrium. Its shifts at the lowest site missed 22 measured changes in the effective barrier, mostly at unknown densities of dopant, by 0.26 eV, against 0.29 eV for guessing no change, and had the right sign for only 11 of the 15 that were 0.1 eV or more. No measurement tested the segregation energy from the semiconductor's interior, which site is lowest, the barriers themselves, or any value in HSE06 or at the lower density.", "numerical_checks": "In 24 cases at contacts, r²SCAN single points in VASP came within 0.08 eV of our DFT code's for one segregation energy each and any shift, and a finer k-mesh moved those by up to 0.04 eV. A longer search found no lower site for that energy but for a form of Se in Si that only a dense sheet can take. A slab thinner by a fifth moved four dopants' energies at one contact by up to 0.07 eV from the semiconductor's interior and 0.13 eV from the metal's.", "limits": "This is one ordered interface at 0 K, with one dopant atom in each cell. It has no steps, dislocations, vacancies, clusters or second phases, which can dominate a real sample, and nothing tests whether so much of the dopant would dissolve.", "interface": "Calculated figures here are r²SCAN's, unless another method is named. NiSi₀.₅Ge₀.₅ (MnP type, with a = 5.21, b = 3.38 and c = 5.72 Å before straining) is laid with its (010) face on Si₀.₅Ge₀.₅(001), and its [1 0 0] direction along the semiconductor's [1 0 0]. The semiconductor has r²SCAN's own lattice, and the contact is strained to fit it, by +6.4% along that direction and −3.0% across it. This orientation was picked because it fits a small cell, and needn't be the one in which a real film grows. The SiGe is an ordered stand-in for the random alloy, in which every atom has two Si and two Ge neighbours. The contact's Si and Ge are ordered too. The Si₀.₅Ge₀.₅ ends in a plane of 2 Ge and 2 Si. The next plane has 2 Si, and the one over it 4 Ni, 2 Si and 2 Ge. At the interface, 2 Si lie off the contact's own sites, and are counted with it. The bonds from the semiconductor to the contact, up to 1.2 times the sum of the covalent radii, are 4 Si–Ni of 2.39 to 2.43 Å, 2 Ge–Si of 2.46 Å, 2 Ge–Ni of 2.46 Å and 2 Si–Si of 2.36 to 2.37 Å. The slab has 29 Å of the semiconductor under 16 Å of the contact. The contact's far face is held on the strained crystal's sites, and is bare. Hydrogen closes every bond of the semiconductor's far face. The learned potential PET-MAD searched over where each crystal ends and how the two lie, with single atoms of Ni and Si added or removed, and r²SCAN relaxed 10 of its lowest structures. The lowest of those was taken. Short anneals with that potential then found no lower arrangement of the same atoms. The search may have missed a lower structure, and kept only abrupt ones, so any mixing or further reaction of the two crystals is left out. The structure wasn't compared with a measured one.", "definitions": "The segregation energy is that of the cell with Pd on the lowest site found at the interface, less that with it on the lowest found in one side's interior, both in place of Ni. It is negative where the dopant prefers the interface, which reaches from about 3.8 Å under the boundary to 4.1 Å over it. The boundary is the height at which Si₀.₅Ge₀.₅, below, meets NiSi₀.₅Ge₀.₅. The energies in sites count from that lowest site at the interface. Every cell is neutral and has one dopant, so in an interior too the dopants form a sheet. Its carriers can pass to the other side, 1 to 2 nm away, so that reference isn't a bulk crystal's at a set Fermi level. The shift is the doped cell's barrier for electrons less the clean cell's, from the electrostatic potential at the deep atoms of each side, so that it includes any band bending in the first 1 to 2 nm. The barrier for holes changes by as much the other way. A barrier lies between the Fermi level and a band edge of bulk Si₀.₅Ge₀.₅, and is negative where the Fermi level is in that band. Pd was also tried in place of Ge or Si or as an interstitial, with DFT only where the potential put that near the lowest. Sites that replace different atoms are compared at the chemical potentials that the crystals Si, Ge and Ni₂SiGe set.", "warnings": ["Some of these results are doubtful; see the notes after them."], "dopant_density_in_1e14_per_cm2": 1.62, "segregation_energy_eV": {"from the interior of NiSi₀.₅Ge₀.₅": {"r2SCAN": -0.26, "HSE06": -0.26}}, "electron_barrier_shift_eV": {"r2SCAN": -0.02, "HSE06": -0.01}, "lowest_site_at_the_interface": {"relaxed_in": "r2SCAN", "place": "the second atomic layer of NiSi₀.₅Ge₀.₅", "sort": "in place of Ni", "height_over_the_boundary_A": 1.3, "neighbours": "3 Si at 2.36 to 2.62 Å, 3 Ge at 2.43 to 2.67 Å and 2 Ni at 2.80 to 2.96 Å", "replaces_atom": 96}, "barriers_eV": {"r2SCAN": {"clean": {"for electrons": 0.54, "for holes": 0.06}, "doped": {"for electrons": 0.52, "for holes": 0.08}}, "HSE06": {"clean": {"for electrons": 0.73, "for holes": 0.19}, "doped": {"for electrons": 0.72, "for holes": 0.2}}}, "at_a_lower_density_in_r2SCAN": {"dopant_density_in_1e14_per_cm2": 0.81, "segregation_energy_eV": {"from the interior of NiSi₀.₅Ge₀.₅": -0.24}, "electron_barrier_shift_eV": -0.01, "neighbours_at_the_interface": "3 Si at 2.37 to 2.61 Å, 3 Ge at 2.43 to 2.66 Å and 2 Ni at 2.79 to 2.97 Å"}, "over_all_sorts_of_site_in_r2SCAN": {"lowest_sort": {"at the interface": "in place of Ni", "inside Si₀.₅Ge₀.₅": "in place of Ge", "inside NiSi₀.₅Ge₀.₅": "in place of Ni"}, "segregation_energy_eV": {"from the interior of Si₀.₅Ge₀.₅": -1.84, "from the interior of NiSi₀.₅Ge₀.₅": -0.26}, "electron_barrier_shift_eV": -0.02}, "sites": [{"relaxed_in": "r2SCAN", "place": "the interior of Si₀.₅Ge₀.₅", "sort": "in place of Si", "height_over_the_boundary_A": -15.7, "neighbours": "2 Si at 2.35 Å and 2 Ge at 2.43 Å", "replaces_atom": 44, "counts_as_the_interface": false, "energy_eV": {"r2SCAN": 1.91}, "raises_the_upper_ends_levels_against_the_lowers_by_eV": {"r2SCAN": 0.17}}, {"relaxed_in": "r2SCAN", "place": "the interior of Si₀.₅Ge₀.₅", "sort": "in place of Ge", "height_over_the_boundary_A": -15.7, "neighbours": "2 Si at 2.36 Å and 2 Ge at 2.44 Å", "replaces_atom": 46, "counts_as_the_interface": false, "energy_eV": {"r2SCAN": 1.84}, "raises_the_upper_ends_levels_against_the_lowers_by_eV": {"r2SCAN": 0.16}}, {"relaxed_in": "r2SCAN", "place": "the second atomic layer of NiSi₀.₅Ge₀.₅", "sort": "in place of Ni", "height_over_the_boundary_A": 1.3, "neighbours": "3 Si at 2.36 to 2.62 Å, 3 Ge at 2.43 to 2.67 Å and 2 Ni at 2.80 to 2.96 Å", "replaces_atom": 96, "counts_as_the_interface": true, "energy_eV": {"r2SCAN": 0.0, "HSE06": 0.0}, "electron_barrier_shift_eV": {"r2SCAN": -0.02, "HSE06": -0.01}}, {"relaxed_in": "r2SCAN", "place": "the second atomic layer of NiSi₀.₅Ge₀.₅", "sort": "in place of Ni", "height_over_the_boundary_A": 1.7, "neighbours": "4 Si at 2.40 to 2.53 Å, 2 Ge at 2.44 to 2.51 Å and 3 Ni at 2.68 to 2.97 Å", "replaces_atom": 99, "counts_as_the_interface": true, "energy_eV": {"r2SCAN": 0.36}, "electron_barrier_shift_eV": {"r2SCAN": 0.01}}, {"relaxed_in": "r2SCAN", "place": "the third atomic layer of NiSi₀.₅Ge₀.₅", "sort": "in place of Ni", "height_over_the_boundary_A": 3.3, "neighbours": "3 Si at 2.37 to 2.46 Å, 3 Ge at 2.42 to 2.55 Å and 4 Ni at 2.79 to 2.97 Å", "replaces_atom": 98, "counts_as_the_interface": true, "energy_eV": {"r2SCAN": 0.38}, "electron_barrier_shift_eV": {"r2SCAN": -0.01}}, {"relaxed_in": "r2SCAN", "place": "the third atomic layer of NiSi₀.₅Ge₀.₅", "sort": "in place of Ni", "height_over_the_boundary_A": 3.4, "neighbours": "3 Si at 2.42 to 2.50 Å, 3 Ge at 2.44 to 2.61 Å and 4 Ni at 2.61 to 2.88 Å", "replaces_atom": 97, "counts_as_the_interface": true, "energy_eV": {"r2SCAN": 0.36}, "electron_barrier_shift_eV": {"r2SCAN": 0.0}}, {"relaxed_in": "r2SCAN", "place": "the interior of NiSi₀.₅Ge₀.₅", "sort": "in place of Ni", "height_over_the_boundary_A": 8.2, "neighbours": "3 Si at 2.41 to 2.47 Å, 3 Ge at 2.44 to 2.57 Å and 4 Ni at 2.77 to 2.94 Å", "replaces_atom": 131, "counts_as_the_interface": false, "energy_eV": {"r2SCAN": 0.26, "HSE06": 0.26}}, {"relaxed_in": "r2SCAN", "place": "the interior of NiSi₀.₅Ge₀.₅", "sort": "in place of Ni", "height_over_the_boundary_A": 9.9, "neighbours": "3 Si at 2.40 to 2.46 Å, 3 Ge at 2.44 to 2.56 Å and 4 Ni at 2.77 to 2.93 Å", "replaces_atom": 133, "counts_as_the_interface": false, "energy_eV": {"r2SCAN": 0.29}}], "change_in_an_electrons_potential_energy": {"about": "In r²SCAN, with the dopant on that lowest site: the median over the other atoms in slices of 4 Å, against the deep atoms of Si₀.₅Ge₀.₅.", "height_over_the_boundary_A": [-29, -25, -22, -19, -14, -10, -6, -2, 2, 6, 10, 14, 16], "eV": [0.0, 0.0, 0.0, 0.0, 0.0, 0.0, 0.0, 0.0, 0.02, 0.02, 0.02, 0.02, 0.02]}, "structures": {"about": "Cartesian positions in Å, both relaxed in r²SCAN. The doped one has the lowest site at the interface, and began from PET-MAD's relaxed structure. Atoms count from 1.", "cell": [[5.5488, 5.5488, 0.0], [-5.5488, 5.5488, 0.0], [0.0, 0.0, 60.2938]], "boundary_z": 37.36, "held_atoms": [1, 2, 3, 5, 17, 18, 19, 21, 33, 34, 35, 36, 37, 38, 39, 40, 147, 148, 149, 150, 151, 152, 153, 154, 171, 172, 173, 174, 175, 176, 177, 178], "clean": ["Si -1.590 3.885 7.855", "Ge 1.138 6.714 7.809", "Si -0.009 8.303 9.163", "Si -1.347 6.919 10.535", "Ge -2.717 5.565 9.111", "Ge -4.166 4.169 10.511", "Si -0.037 11.057 11.913", "Si -1.368 9.674 13.301", "Ge -2.756 8.297 11.906", "Ge 1.344 1.359 13.294", "Si -0.036 2.744 14.689", "Si 4.181 6.907 16.076", "Ge 2.797 5.523 14.682", "Ge 1.349 4.136 16.073", "Si -0.036 5.521 17.464", "Ge -2.752 2.748 17.463", "Si -1.590 9.435 7.854", "Ge 1.139 1.164 7.810", "Si -0.009 2.753 9.164", "Si -1.348 1.370 10.536", "Ge 2.831 5.565 9.110", "Ge 1.383 4.169 10.510", "Si -0.037 5.508 11.912", "Si -1.368 4.126 13.301", "Ge 2.793 8.297 11.907", "Ge 1.344 6.908 13.294", "Si -0.036 8.292 14.689", "Si -1.368 6.907 16.076", "Ge -2.752 5.523 14.682", "Ge 1.349 9.684 16.073", "Si 5.512 5.521 17.464", "Ge -2.752 8.297 17.463", "H -2.657 2.882 7.624", "H -1.137 4.275 6.495", "H 0.102 5.608 7.579", "H 1.543 7.179 6.412", "H -2.655 8.431 7.624", "H -1.137 9.824 6.493", "H -5.445 5.607 7.578", "H 1.546 1.631 6.413", "Si -1.367 4.136 18.853", "Ge 1.347 6.911 18.852", "Si -0.037 8.299 20.242", "Si -1.368 6.912 21.629", "Ge -2.753 5.524 20.241", "Ge 1.348 9.687 21.631", "Si 5.511 5.527 23.019", "Si -1.368 9.689 24.408", "Ge -2.752 8.299 23.020", "Ge 1.347 1.365 24.409", "Si -0.036 2.755 25.797", "Si -1.370 1.367 27.179", "Ge 2.793 5.524 25.797", "Ge 1.348 4.139 27.194", "Si -0.043 5.535 28.571", "Ge -2.749 2.747 28.579", "Si -1.367 9.684 18.853", "Ge 1.347 1.362 18.852", "Si -0.037 2.750 20.242", "Si -1.368 1.363 21.629", "Ge 2.796 5.524 20.241", "Ge 1.348 4.138 21.631", "Si -0.038 5.527 23.019", "Si -1.368 4.140 24.408", "Ge -2.752 2.750 23.020", "Ge 1.347 6.914 24.409", "Si -0.036 8.304 25.797", "Si -1.370 6.916 27.179", "Ge -2.756 5.525 25.797", "Ge 1.348 9.688 27.194", "Si 5.505 5.535 28.571", "Ge -2.749 8.296 28.579", "Si -1.367 4.146 29.961", "Ge 1.342 6.914 29.967", "Si -0.027 8.324 31.353", "Si -1.376 6.922 32.689", "Ge -2.772 5.510 31.353", "Ge 1.355 9.680 32.797", "Si 5.473 5.579 34.106", "Si -1.346 9.719 35.506", "Ge -2.712 8.254 34.162", "Ge 1.330 1.344 35.553", "Ge 2.514 5.207 36.939", "Si -1.367 9.695 29.961", "Ge 1.342 1.365 29.967", "Si -0.027 2.775 31.354", "Si -1.376 1.373 32.690", "Ge 2.777 5.510 31.353", "Ge 1.355 4.131 32.797", "Si -0.076 5.579 34.106", "Si -1.345 4.170 35.506", "Ge -2.712 2.705 34.162", "Ge 1.329 6.893 35.553", "Si 0.126 8.510 36.950", "Ge -3.035 5.207 36.939", "Ni 1.538 3.788 38.689", "Ni -1.284 6.700 40.695", "Ni 1.530 6.017 40.665", "Ni -1.062 8.659 39.070", "Si -2.990 7.413 39.230", "Ge 3.211 4.427 40.534", "Si 0.555 8.156 40.624", "Ge -0.123 5.308 39.091", "Ni 1.555 3.832 42.319", "Ni -1.299 6.717 43.904", "Ni 1.560 6.010 43.958", "Ni -1.167 8.699 42.245", "Si -2.988 7.287 42.316", "Ge 3.292 4.428 43.939", "Si 0.515 8.112 43.940", "Ge -0.180 5.383 42.304", "Ni 1.538 9.337 38.689", "Ni 4.265 6.700 40.695", "Ni -4.019 6.016 40.665", "Ni -1.062 3.110 39.070", "Si 2.559 7.413 39.230", "Ge -2.337 4.427 40.534", "Si 0.555 2.607 40.624", "Ge -0.123 10.857 39.092", "Ni 1.555 9.380 42.319", "Ni 4.250 6.717 43.904", "Ni -3.989 6.010 43.958", "Ni -1.167 3.150 42.245", "Si 2.561 7.287 42.317", "Ge -2.257 4.428 43.939", "Si 0.515 2.564 43.940", "Ge 5.369 5.383 42.304", "Si 0.126 2.961 36.950", "Si -1.284 6.764 37.699", "Si 4.265 6.764 37.699", "Ni 1.523 3.834 45.580", "Ni -1.302 6.710 47.252", "Ni 1.559 6.010 47.202", "Ni -1.153 8.676 45.592", "Si -2.967 7.288 45.583", "Ge 3.282 4.439 47.228", "Si 0.526 8.109 47.226", "Ge -0.205 5.415 45.582", "Ni 1.542 3.829 48.861", "Ni -1.299 6.710 50.478", "Ni 1.558 6.006 50.496", "Ni -1.157 8.685 48.873", "Si -2.993 7.278 48.860", "Ge 3.280 4.440 50.534", "Si 0.532 8.105 50.523", "Ge -0.179 5.393 48.862", "Ni 1.543 3.827 52.151", "Ni -1.289 6.707 53.794", "Ni 1.575 6.005 53.794", "Ni -1.142 8.674 52.151", "Si -2.969 7.275 52.151", "Ge 3.293 4.431 53.794", "Si 0.537 8.106 53.794", "Ge -0.176 5.402 52.151", "Ni 1.523 9.382 45.580", "Ni 4.247 6.710 47.252", "Ni -3.990 6.010 47.202", "Ni -1.153 3.127 45.592", "Si 2.582 7.288 45.583", "Ge -2.267 4.439 47.228", "Si 0.526 2.560 47.226", "Ge 5.344 5.415 45.582", "Ni 1.542 9.377 48.861", "Ni 4.250 6.710 50.478", "Ni -3.991 6.006 50.496", "Ni -1.157 3.136 48.873", "Si 2.555 7.278 48.860", "Ge -2.269 4.440 50.534", "Si 0.532 2.556 50.523", "Ge 5.370 5.393 48.862", "Ni 1.543 9.376 52.151", "Ni 4.260 6.707 53.794", "Ni -3.974 6.005 53.794", "Ni -1.142 3.126 52.151", "Si 2.580 7.275 52.151", "Ge -2.255 4.431 53.794", "Si 0.537 2.557 53.794", "Ge 5.373 5.402 52.151"], "doped": ["Si -1.590 3.885 7.761", "Ge 1.138 6.714 7.715", "Si -0.009 8.303 9.069", "Si -1.348 6.920 10.441", "Ge -2.717 5.565 9.017", "Ge -4.167 4.171 10.416", "Si -0.038 11.059 11.819", "Si -1.370 9.677 13.207", "Ge -2.757 8.299 11.812", "Ge 1.342 1.362 13.200", "Si -0.038 2.747 14.595", "Si 4.178 6.912 15.982", "Ge 2.796 5.526 14.588", "Ge 1.347 4.140 15.979", "Si -0.039 5.527 17.370", "Ge -2.754 2.754 17.370", "Si -1.590 9.435 7.759", "Ge 1.139 1.164 7.715", "Si -0.009 2.753 9.069", "Si -1.348 1.371 10.441", "Ge 2.831 5.565 9.016", "Ge 1.381 4.170 10.416", "Si -0.038 5.510 11.818", "Si -1.370 4.129 13.207", "Ge 2.792 8.299 11.812", "Ge 1.342 6.911 13.200", "Si -0.038 8.296 14.596", "Si -1.371 6.912 15.982", "Ge -2.753 5.526 14.588", "Ge 1.347 9.689 15.979", "Si 5.510 5.527 17.370", "Ge -2.754 8.303 17.369", "H -2.657 2.882 7.530", "H -1.137 4.275 6.401", "H 0.102 5.608 7.485", "H 1.543 7.179 6.317", "H -2.655 8.431 7.529", "H -1.137 9.824 6.399", "H -5.445 5.607 7.484", "H 1.546 1.631 6.319", "Si -1.370 4.142 18.759", "Ge 1.344 6.917 18.758", "Si -0.039 8.306 20.148", "Si -1.372 6.921 21.537", "Ge -2.755 5.532 20.147", "Ge 1.345 9.696 21.537", "Si 5.509 5.536 22.925", "Si -1.371 9.700 24.315", "Ge -2.755 8.309 22.928", "Ge 1.343 1.375 24.316", "Si -0.040 2.767 25.704", "Si -1.374 1.380 27.087", "Ge 2.791 5.538 25.702", "Ge 1.345 4.153 27.096", "Si -0.043 5.548 28.476", "Ge -2.751 2.760 28.489", "Si -1.371 9.691 18.760", "Ge 1.344 1.369 18.758", "Si -0.039 2.757 20.149", "Si -1.372 1.372 21.537", "Ge 2.793 5.532 20.148", "Ge 1.344 4.147 21.539", "Si -0.041 5.537 22.927", "Si -1.373 4.151 24.316", "Ge -2.755 2.761 22.927", "Ge 1.343 6.926 24.316", "Si -0.039 8.317 25.706", "Si -1.374 6.930 27.088", "Ge -2.760 5.536 25.707", "Ge 1.343 9.702 27.105", "Si 5.500 5.551 28.483", "Ge -2.754 8.313 28.485", "Si -1.365 4.160 29.866", "Ge 1.338 6.927 29.876", "Si -0.033 8.337 31.258", "Si -1.382 6.938 32.602", "Ge -2.767 5.532 31.249", "Ge 1.357 9.701 32.678", "Si 5.490 5.588 34.001", "Si -1.320 9.728 35.400", "Ge -2.715 8.269 34.080", "Ge 1.325 1.353 35.466", "Ge 2.568 5.288 36.767", "Si -1.376 9.711 29.872", "Ge 1.338 1.386 29.875", "Si -0.030 2.793 31.268", "Si -1.379 1.390 32.606", "Ge 2.771 5.526 31.270", "Ge 1.347 4.150 32.720", "Si -0.087 5.601 34.033", "Si -1.382 4.197 35.426", "Ge -2.727 2.738 34.057", "Ge 1.313 6.948 35.458", "Si 0.108 8.531 36.901", "Ge -3.065 5.221 36.885", "Pd 1.617 3.773 38.563", "Ni -1.267 6.697 40.751", "Ni 1.531 6.028 40.644", "Ni -1.094 8.637 39.045", "Si -2.933 7.286 39.232", "Ge 3.249 4.447 40.561", "Si 0.544 8.164 40.609", "Ge -0.162 5.350 39.079", "Ni 1.562 3.818 42.300", "Ni -1.295 6.713 43.888", "Ni 1.566 6.005 43.971", "Ni -1.165 8.700 42.256", "Si -2.996 7.276 42.310", "Ge 3.286 4.421 43.943", "Si 0.524 8.113 43.938", "Ge -0.154 5.366 42.315", "Ni 1.498 9.347 38.655", "Ni 4.251 6.706 40.699", "Ni -4.034 5.979 40.655", "Ni -1.057 3.114 39.052", "Si 2.551 7.439 39.212", "Ge -2.332 4.411 40.522", "Si 0.551 2.572 40.628", "Ge -0.165 10.859 39.070", "Ni 1.555 9.378 42.309", "Ni 4.252 6.714 43.900", "Ni -3.990 6.007 43.964", "Ni -1.169 3.147 42.249", "Si 2.550 7.284 42.317", "Ge -2.262 4.423 43.939", "Si 0.520 2.564 43.941", "Ge 5.366 5.378 42.305", "Si 0.060 2.936 36.827", "Si -1.279 6.756 37.598", "Si 4.245 6.781 37.668", "Ni 1.522 3.830 45.592", "Ni -1.302 6.709 47.252", "Ni 1.560 6.008 47.199", "Ni -1.151 8.672 45.587", "Si -2.964 7.285 45.581", "Ge 3.286 4.436 47.228", "Si 0.524 8.106 47.228", "Ge -0.208 5.414 45.578", "Ni 1.542 3.828 48.856", "Ni -1.298 6.709 50.480", "Ni 1.558 6.005 50.497", "Ni -1.157 8.684 48.877", "Si -2.993 7.276 48.861", "Ge 3.279 4.440 50.534", "Si 0.533 8.105 50.523", "Ge -0.178 5.393 48.862", "Ni 1.543 3.827 52.151", "Ni -1.289 6.707 53.794", "Ni 1.575 6.005 53.794", "Ni -1.142 8.674 52.151", "Si -2.969 7.275 52.151", "Ge 3.293 4.431 53.794", "Si 0.537 8.106 53.794", "Ge -0.176 5.402 52.151", "Ni 1.524 9.381 45.590", "Ni 4.247 6.708 47.256", "Ni -3.988 6.008 47.202", "Ni -1.150 3.123 45.591", "Si 2.585 7.289 45.587", "Ge -2.263 4.437 47.228", "Si 0.524 2.556 47.229", "Ge 5.343 5.414 45.583", "Ni 1.543 9.375 48.858", "Ni 4.251 6.709 50.477", "Ni -3.991 6.006 50.497", "Ni -1.159 3.136 48.876", "Si 2.554 7.275 48.860", "Ge -2.269 4.440 50.534", "Si 0.533 2.557 50.521", "Ge 5.372 5.391 48.863", "Ni 1.543 9.376 52.151", "Ni 4.260 6.707 53.794", "Ni -3.974 6.005 53.794", "Ni -1.142 3.126 52.151", "Si 2.580 7.275 52.151", "Ge -2.255 4.431 53.794", "Si 0.537 2.557 53.794", "Ge 5.373 5.402 52.151"]}, "notes_on_the_results": {"warnings": ["On some of the other sites r²SCAN's Fermi level reaches a band edge, which limits their shifts."]}, "run_times": ["r²SCAN relaxation in our DFT code, 19 runs (178 to 179 atoms): 418 to 709 s each on 16 vCPUs (AMD EPYC, Intel Xeon).", "search of the dopant's sites with the learned potential PET-MAD (178 atoms): 744 s on 16 vCPUs (AMD EPYC).", "r²SCAN single point in our DFT code, 18 runs (2 to 178 atoms): 5 to 666 s each on 16 vCPUs (AMD EPYC).", "r²SCAN single point in our DFT code, 5 runs (178 to 356 atoms): 354 to 787 s each on 32 vCPUs (AMD EPYC).", "HSE06 single point in our DFT code, 3 runs (178 atoms): 748 to 777 s each on 60 vCPUs (Intel Xeon).", "HSE06 single point in our DFT code, 3 runs (178 atoms): 235 to 324 s each on 32 vCPUs (AMD EPYC).", "r²SCAN relaxation in our DFT code, 4 runs (356 atoms): 300 to 682 s each on 32 vCPUs (AMD EPYC).", "r²SCAN band edges of a bulk crystal in our DFT code, 2 runs (4 atoms): 8 to 9 s each on 16 vCPUs (AMD EPYC).", "HSE06 band edges of a bulk crystal in our DFT code (4 atoms): 20 s on 16 vCPUs (AMD EPYC)."]}